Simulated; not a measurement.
{"formula": "LaZn2PN4", "space_group": "I-42m", "property": "electronic permittivity and Born charges", "method": {"name": "HSE06 perturbation theory, with the ions held, on the structure from r²SCAN", "program": "dft", "known_error": "In our tests of HSE06 on 19 crystals without moments, the electronic permittivity was typically 2% from the measured one, and at worst 35% too low."}, "notes": ["The indices and the reflectance, at normal incidence, hold well below the gap and above the vibrations, and the polarisability is by Clausius and Mossotti's relation. A single permittivity is a mean over directions, and the single index and the reflectance follow from the mean electronic permittivity. The principal indices are listed lowest first, and the birefringence is their spread.", "Tensors have x along a and y in the plane of a and b, and a Born tensor is that of the atom at its site's listed position, with a row for each direction of the field.", "The structure's stability wasn't tested in HSE06.", "The remaining notes are on the crystal's structure and ground state.", "The gap in r²SCAN is typically 20 to 30% too narrow, by our tests."], "structure": {"cell": {"a": 5.23, "c": 6.98}, "sites": [["La", "2a", 0, 0, 0], ["Zn", "4d", 0, 0.5, 0.25], ["P", "2b", 0, 0, 0.5], ["N", "8i", 0.1849, 0.1849, 0.3655]], "relaxed_in": "r²SCAN", "starting_structure": "a calculated one from the Alexandria database"}, "values": {"electronic_permittivity": 5.81, "refractive_index": 2.41, "principal_refractive_indices": [2.345, 2.443, 2.443], "birefringence": 0.098, "reflectance_below_the_gap": 0.171, "electronic_polarisability_Å3_per_formula_unit": 14.0, "electronic_permittivity_tensor": [[5.97, 0, 0], [0, 5.97, 0], [0, 0, 5.5]], "born_charges_e": [{"site": "La", "mean": 4.12, "tensor": [[4.18, 0, 0], [0, 4.18, 0], [0, 0, 3.99]]}, {"site": "Zn", "mean": 2.0, "tensor": [[2.21, 0.04, 0], [-0.04, 2.21, 0], [0, 0, 1.58]]}, {"site": "P", "mean": 3.69, "tensor": [[3.76, 0, 0], [0, 3.76, 0], [0, 0, 3.56]]}, {"site": "N", "mean": -2.95, "tensor": [[-3.09, -0.6, 0.21], [-0.6, -3.09, 0.21], [0.32, 0.32, -2.68]]}]}, "ground_state": {"method": "r²SCAN", "program": "dft", "energy_above_hull_meV_per_atom": 0, "magnetic_order": "none"}, "run_times": {"this_property": ["HSE06 single point (8 atoms, 75 k-points): 10 s on 16 vCPUs (AMD EPYC).", "HSE06 DFPT permittivity and Born charges with their ground state (8 atoms, 75 k-points, further k-points of its own for the field's response): 22 s on 16 vCPUs (AMD EPYC).", "Together these used 8.5 vCPU-minutes."]}}